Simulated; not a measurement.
{"formula": "Ba3Cu2Zn2As4", "space_group": "P-3m1", "property": "electronic permittivity and Born charges", "method": {"name": "HSE06 perturbation theory, with the ions held, on the structure from r²SCAN+rVV10", "program": "dft", "known_error": "In our tests of HSE06 on 19 crystals without moments, the electronic permittivity was typically 2% from the measured one, and at worst 35% too low."}, "notes": ["HSE06, or a U, can also open a gap in a crystal that is really a metal, and an insulator's response then doesn't apply to it.", "The structure's stability wasn't tested in HSE06."], "caution": "Some of these results are doubtful; see the notes after them.", "structure": {"cell": {"a": 4.295, "c": 16.722}, "sites": [["Ba", "1a", 0, 0, 0], ["Ba", "2c", 0, 0, 0.2753], ["Cu", "2d", "1/3", "2/3", 0.1381], ["Zn", "2d", "1/3", "2/3", 0.5566], ["As", "2d", "1/3", "2/3", 0.4027], ["As", "2d", "1/3", "2/3", 0.8624]], "relaxed_in": "r²SCAN+rVV10", "starting_structure": "a calculated one from the Alexandria database"}, "values": {"electronic_permittivity": null, "refractive_index": null, "principal_refractive_indices": null, "birefringence": null, "reflectance_below_the_gap": null, "electronic_polarisability_Å3_per_formula_unit": null, "electronic_permittivity_tensor": null, "born_charges_e": null}, "ground_state": {"method": "r²SCAN+rVV10", "program": "dft", "energy_above_hull_meV_per_atom": 21, "magnetic_order": "none"}, "notes_on_the_results": {"notes": ["The numbers that follow are only as calculated, and are too unsure to count as results. The response to a field didn't converge with the k-points of our usual mesh, and no finer one was run.", "Electronic permittivity ε∞, with the ions held: 10.64 in the plane of a and b and 8.76 along c, with a mean of 10.02. Well below the gap and above the vibrations, the mean gives a refractive index of 3.165, and the birefringence is 0.302, with the lower index for a field along c.", "Born charges in e, as means over directions: Ba1 +2.90 (principal values +2.39, +2.39 and +3.92), Ba2 +2.76 (principal values +2.30, +2.30 and +3.69), Cu +0.35 (principal values −0.65, +0.86 and +0.86), Zn +1.84 (principal values +1.29, +2.11 and +2.11), As1 −3.16, As2 −3.24.", "The crystal has no gap in r²SCAN+rVV10, and a separate run found one of 0.42 eV in HSE06.", "Where the gap without exact exchange is narrow or closed, as it is here, HSE06's electronic permittivity can be far off.", "The remaining notes are on the crystal's structure and ground state.", "The ground state's bands, in r²SCAN+rVV10, touch or overlap only slightly, and that functional can close a real gap."]}, "run_times": {"this_property": ["HSE06 single point (11 atoms, 36 k-points): 16 s on 16 vCPUs (AMD EPYC).", "HSE06 DFPT permittivity and Born charges with their ground state (11 atoms, 36 k-points): 7.6 min on 32 vCPUs (AMD EPYC).", "Together these used 4.1 vCPU-hours."]}}